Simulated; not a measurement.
{"material": "amorphous SiO₂/largely crystalline HfO₂ with an oxide layer of 50% In and 50% Nb", "family": "dipole layers between amorphous silica and largely crystalline hafnia", "design": {"dopant": "Nb", "codopant": "In", "share": 50}, "added_cations_1e14_per_cm2": {"In": 3.63, "Nb": 3.63}, "method": "Learned potentials made this structure. NEP89 quenched the two films, and PET-MAD relaxed them, and then, with every mass set to 25 u, melted the middle of the stack at 5000 K, held it at 3200 K for 4.5 ps, cooled it to 1400 K in 9 ps and then to 100 K, and relaxed it. r²SCAN at 500 eV (PAW, Γ point, dipole correction) then relaxed it for up to 12 steps, towards 0.12 eV/Å. Atoms tagged 0 stayed where the potentials put them, and those tagged 2 moved as one body. The undoped stacks' and crystalline oxides' values were calculated beforehand in the DFT code, with the same PAW files. A threshold shift is the vacuum step of a blank, which is the same stack with a layer of HfO₂, less this stack's.", "check_against_measurements": "This method missed its check: for six elements, differences between mean shifts were 0.32 V off, where 0.25 was allowed and predicting no change gives 0.44. That supports a large change's direction, and not its size. The other quantities are unchecked. No measured shift was compared for In. No measured shift was compared for Nb.", "limits": "There is no silicon channel, gate metal or fixed charge, and the layer was put at the interface by hand. The potentials have no explicit long-range electrostatics. PET-MAD's energies favour large dipoles more than r²SCAN's do, so it probably exaggerates differences between layers. The slab's free faces can set its gap. The melt's height is fixed by an assumed volume for each oxide, which the added thickness mostly repeats.", "note": "This is one small glass. Its step scatters from glass to glass by 0.6 to 1.2 V, depending on the layer, so only the mean of many is a prediction. A state's shares are as the DFT code divides it among the atoms, and another division would give other shares.", "zero_of_the_shifts": "The blank only adds HfO₂ to HfO₂, which should shift nothing, yet its vacuum step lies 0.26 ± 0.05 V from that of the stack with no layer, for an unknown cause. So the zero of these shifts is unsure by about that much, and those from the blank were mostly more negative than the measured ones. This layer's mean shift is negative from the blank and positive from the stack with no layer, so the calculation doesn't show which way it moves a threshold.", "threshold_shift_of_all_cells_V": {"mean": -0.036, "standard_error": 0.068, "cells": 126, "mean_from_the_stack_with_no_layer": 0.229}, "r2SCAN": {"vacuum_step_hafnia_less_silica_eV": -0.412, "slab_gap_eV": 2.805, "highest_filled_state_shares": {"O": 0.94, "Si": 0.0, "Hf": 0.06, "In": 0.0, "Nb": 0.0}, "lowest_empty_state_shares": {"O": 0.48, "Si": 0.02, "Hf": 0.03, "In": 0.31, "Nb": 0.16}, "threshold_shift_V": -1.005, "largest_force_left_eV_per_angstrom": 0.087, "dopants": {"In": {"effective_coordination_number": 4.31, "oxygen_bond_angstrom": 2.09, "share_of_its_oxygens_on_Si": 0.33, "share_of_its_oxygens_on_Hf": 0.4}, "Nb": {"effective_coordination_number": 4.75, "oxygen_bond_angstrom": 1.915, "share_of_its_oxygens_on_Si": 0.3, "share_of_its_oxygens_on_Hf": 0.5}}, "Si_O_Si_bridges": 43, "oxygens_on_one_Si": 10, "O_O_bonds": 0}, "structure_from_the_learned_potentials": {"cell_angstrom": [10.5, 10.5, 29.0], "elements": "O O O O O O Si O O O O O Si Si O O Si O O Si O O Si Si O O O Si O Si Si O O O O O Si O O O Si O O Si Si Si O Si Si Si Si Si O O Si Si O O O O O Si O O Si O O O O O O O Hf O Hf Hf O Hf Hf Hf O Hf O O O O O O O Hf Hf O Hf Hf O O O O Hf O O O Hf O O O O Hf O O O O O Hf O O O Hf Hf Hf O Hf O O O Hf Hf O O O O O O O O O O Hf Hf O O O Hf O O In O O Nb Nb Nb O O O O O In O O O O O O In O Nb In O", "tags": "110111010000111101000011111101010110011010100010111110011111100110000001211121212222122121212111212211212112111221112111122221221122122221211122111111111111111111111111", "positions_angstrom": [[9.12, 3.587, 11.325], [3.621, 9.623, 12.083], [5.738, 10.232, 6.133], [5.883, 5.774, 13.189], [3.187, 5.839, 13.517], [4.55, 1.187, 10.517], [6.43, 6.566, 7.361], [10.085, 6.141, 11.209], [1.25, 0.537, 7.246], [0.655, 1.933, 5.126], [3.642, 8.702, 6.571], [6.142, 5.999, 8.883], [3.895, 2.564, 13.566], [5.03, 6.729, 9.908], [10.082, 1.282, 8.906], [7.552, 7.958, 13.363], [0.728, 7.141, 7.762], [2.274, 1.925, 9.267], [9.621, 7.134, 5.215], [8.644, 1.46, 8.1], [10.139, 5.967, 7.519], [3.02, 0.403, 5.453], [4.453, 5.342, 12.568], [9.931, 10.163, 11.919], [7.431, 6.295, 15.322], [9.076, 0.939, 11.428], [9.71, 8.804, 11.038], [6.379, 6.265, 16.511], [0.461, 9.756, 5.02], [5.085, 8.883, 12.153], [0.999, 1.764, 8.282], [4.365, 5.707, 10.976], [2.16, 6.698, 7.11], [0.828, 7.398, 9.331], [6.814, 2.174, 11.568], [4.944, 6.432, 6.647], [1.363, 0.512, 5.629], [7.912, 2.317, 9.279], [0.438, 6.922, 14.244], [7.773, 0.113, 7.874], [3.413, 0.749, 9.431], [8.379, 9.39, 5.704], [8.434, 5.404, 13.093], [7.14, 9.61, 6.761], [4.124, 10.233, 6.51], [3.674, 7.267, 7.282], [6.158, 10.111, 12.034], [10.28, 2.947, 6.11], [0.248, 7.544, 10.813], [7.314, 6.41, 13.679], [2.208, 9.508, 11.364], [8.271, 2.271, 10.878], [0.474, 4.468, 13.0], [0.056, 8.493, 7.166], [9.87, 8.713, 5.714], [5.604, 1.132, 11.784], [4.158, 9.205, 17.385], [1.598, 8.016, 11.624], [5.007, 1.444, 13.26], [3.992, 3.155, 15.102], [1.031, 0.026, 11.883], [9.252, 5.818, 6.163], [8.962, 2.128, 6.648], [5.499, 7.939, 10.898], [9.64, 4.903, 12.161], [9.746, 4.379, 5.519], [3.961, 7.389, 8.877], [6.796, 8.162, 7.424], [7.65, 5.815, 6.569], [4.055, 0.388, 8.004], [0.745, 3.134, 7.426], [2.554, 9.926, 9.843], [5.157, 6.536, 22.45], [8.627, 1.759, 20.292], [5.278, 0.159, 18.355], [8.779, 5.589, 18.599], [5.156, 2.652, 23.923], [7.04, 8.216, 19.796], [3.406, 3.948, 23.553], [2.18, 9.993, 17.448], [1.657, 2.653, 23.925], [6.908, 9.199, 23.55], [10.407, 0.169, 22.164], [6.906, 2.698, 21.968], [7.024, 9.672, 18.197], [5.159, 7.904, 23.921], [5.156, 10.344, 23.975], [3.507, 6.088, 18.706], [3.404, 2.697, 21.968], [1.516, 5.825, 18.404], [3.406, 9.198, 23.55], [2.013, 9.333, 20.289], [6.904, 3.948, 23.553], [10.43, 2.612, 19.681], [5.372, 6.74, 20.303], [1.773, 3.577, 18.594], [3.406, 0.17, 22.161], [9.356, 8.985, 16.197], [8.654, 6.534, 22.451], [10.41, 7.949, 21.964], [1.602, 6.672, 20.328], [10.264, 6.907, 18.271], [10.407, 9.196, 23.552], [1.579, 1.72, 20.378], [3.408, 5.421, 22.164], [8.156, 0.708, 16.091], [5.126, 9.18, 19.819], [1.656, 6.534, 22.448], [4.146, 3.339, 17.898], [5.857, 4.817, 16.97], [8.4, 6.708, 20.291], [8.657, 7.903, 23.922], [8.656, 10.345, 23.98], [6.817, 2.646, 19.932], [9.417, 2.472, 14.489], [1.979, 8.0, 18.221], [10.407, 2.696, 21.971], [8.958, 10.296, 17.78], [0.338, 8.412, 19.763], [3.361, 2.511, 19.76], [0.359, 9.972, 18.323], [5.158, 1.285, 22.45], [3.408, 7.948, 21.966], [1.656, 5.094, 23.976], [5.156, 5.094, 23.977], [5.257, 5.218, 18.965], [1.656, 1.284, 22.452], [8.658, 2.654, 23.925], [5.962, 9.598, 15.378], [5.175, 1.337, 20.196], [8.653, 5.094, 23.979], [6.905, 5.42, 22.163], [1.255, 3.77, 15.316], [6.91, 7.949, 21.965], [1.656, 7.903, 23.92], [6.909, 0.172, 22.162], [1.657, 10.344, 23.978], [3.425, 7.989, 19.812], [10.405, 3.948, 23.555], [3.227, 0.895, 18.504], [4.944, 3.814, 20.257], [8.884, 9.2, 19.679], [8.658, 1.286, 22.454], [10.404, 5.421, 22.165], [2.504, 1.866, 13.223], [2.337, 2.711, 16.729], [8.919, 4.328, 16.946], [6.955, 6.823, 17.967], [1.62, 5.559, 14.589], [8.674, 2.616, 16.151], [4.449, 8.642, 15.433], [4.784, 8.171, 13.58], [4.993, 6.987, 16.071], [2.453, 9.034, 15.456], [6.543, 1.98, 18.019], [6.955, 3.008, 15.416], [7.908, 9.534, 14.699], [4.261, 3.749, 12.542], [1.517, 0.93, 16.178], [9.618, 1.862, 17.86], [9.702, 9.932, 13.538], [1.968, 5.927, 16.354], [4.802, 1.06, 16.443], [0.737, 2.463, 13.759], [10.212, 4.553, 19.491], [5.426, 2.754, 16.478], [0.467, 8.852, 14.92], [7.24, 4.43, 19.305]]}, "structure_after_r2SCAN": {"cell_angstrom": [10.5, 10.5, 29.0], "elements": "O O O O O O Si O O O O O Si Si O O Si O O Si O O Si Si O O O Si O Si Si O O O O O Si O O O Si O O Si Si Si O Si Si Si Si Si O O Si Si O O O O O Si O O Si O O O O O O O Hf O Hf Hf O Hf Hf Hf O Hf O O O O O O O Hf Hf O Hf Hf O O O O Hf O O O Hf O O O O Hf O O O O O Hf O O O Hf Hf Hf O Hf O O O Hf Hf O O O O O O O O O O Hf Hf O O O Hf O O In O O Nb Nb Nb O O O O O In O O O O O O In O Nb In O", "tags": "110111010000111101000011111101010110011010100010111110011111100110000001211121212222122121212111212211212112111221112111122221221122122221211122111111111111111111111111", "positions_angstrom": [[9.082, 3.502, 11.214], [3.577, 9.567, 12.033], [5.738, 10.232, 6.133], [5.813, 5.594, 13.081], [3.102, 5.667, 13.439], [4.546, 1.106, 10.494], [6.43, 6.566, 7.361], [10.054, 6.06, 11.172], [1.25, 0.537, 7.246], [0.655, 1.933, 5.126], [3.642, 8.702, 6.571], [6.142, 5.999, 8.883], [3.791, 2.458, 13.422], [5.013, 6.693, 9.891], [10.078, 1.295, 8.901], [7.467, 7.763, 13.241], [0.728, 7.141, 7.762], [2.271, 1.91, 9.266], [9.621, 7.134, 5.215], [8.644, 1.46, 8.1], [10.139, 5.967, 7.519], [3.02, 0.403, 5.453], [4.366, 5.214, 12.48], [9.827, 10.049, 11.837], [7.302, 6.089, 15.217], [9.001, 0.84, 11.341], [9.654, 8.718, 10.912], [6.205, 5.983, 16.36], [0.461, 9.756, 5.02], [5.032, 8.798, 12.105], [0.999, 1.764, 8.282], [4.289, 5.673, 10.913], [2.16, 6.698, 7.11], [0.853, 7.341, 9.329], [6.777, 2.09, 11.558], [4.944, 6.432, 6.647], [1.363, 0.512, 5.629], [7.852, 2.288, 9.243], [0.318, 6.658, 14.116], [7.773, 0.113, 7.874], [3.388, 0.713, 9.429], [8.379, 9.39, 5.704], [8.375, 5.233, 13.01], [7.14, 9.61, 6.761], [4.124, 10.233, 6.51], [3.674, 7.267, 7.282], [6.123, 10.02, 12.046], [10.28, 2.947, 6.11], [0.211, 7.467, 10.786], [7.234, 6.22, 13.58], [2.144, 9.47, 11.347], [8.211, 2.194, 10.837], [0.416, 4.27, 12.879], [0.056, 8.493, 7.166], [9.87, 8.713, 5.714], [5.576, 1.041, 11.773], [3.962, 8.9, 17.233], [1.525, 7.98, 11.631], [4.935, 1.348, 13.219], [3.835, 3.009, 14.964], [0.924, -0.044, 11.847], [9.252, 5.818, 6.163], [8.962, 2.128, 6.648], [5.509, 7.899, 10.848], [9.6, 4.79, 12.081], [9.746, 4.379, 5.519], [3.961, 7.389, 8.877], [6.796, 8.162, 7.424], [7.65, 5.815, 6.569], [4.055, 0.388, 8.004], [0.745, 3.134, 7.426], [2.49, 9.908, 9.826], [4.969, 6.17, 22.272], [8.437, 1.394, 20.097], [5.103, -0.162, 18.169], [8.598, 5.258, 18.447], [4.968, 2.286, 23.745], [6.856, 7.895, 19.634], [3.219, 3.582, 23.375], [1.979, 9.682, 17.304], [1.469, 2.286, 23.747], [6.72, 8.833, 23.372], [10.219, -0.197, 21.986], [6.719, 2.332, 21.79], [6.854, 9.38, 18.045], [4.972, 7.538, 23.743], [4.969, 9.978, 23.797], [3.328, 5.778, 18.533], [3.217, 2.331, 21.79], [1.343, 5.497, 18.252], [3.219, 8.832, 23.372], [1.825, 8.987, 20.14], [6.717, 3.582, 23.375], [10.247, 2.265, 19.522], [5.175, 6.402, 20.136], [1.593, 3.267, 18.439], [3.219, -0.196, 21.983], [9.226, 8.722, 16.07], [8.467, 6.168, 22.273], [10.222, 7.582, 21.786], [1.415, 6.326, 20.156], [10.093, 6.572, 18.119], [10.219, 8.83, 23.374], [1.402, 1.385, 20.201], [3.22, 5.054, 21.986], [8.003, 0.433, 15.942], [4.941, 8.853, 19.632], [1.469, 6.168, 22.27], [3.978, 3.033, 17.745], [5.709, 4.516, 16.79], [8.221, 6.375, 20.12], [8.47, 7.537, 23.744], [8.469, 9.979, 23.802], [6.633, 2.316, 19.762], [9.286, 2.179, 14.291], [1.785, 7.697, 18.058], [10.22, 2.33, 21.793], [8.792, 10.029, 17.656], [0.14, 8.075, 19.611], [3.182, 2.176, 19.601], [0.184, 9.716, 18.233], [4.97, 0.919, 22.272], [3.22, 7.581, 21.788], [1.469, 4.728, 23.798], [4.969, 4.728, 23.799], [5.07, 4.888, 18.801], [1.469, 0.918, 22.274], [8.47, 2.287, 23.747], [5.816, 9.293, 15.348], [5.0, 1.0, 20.012], [8.465, 4.728, 23.801], [6.718, 5.054, 21.985], [1.123, 3.502, 15.175], [6.723, 7.583, 21.787], [1.469, 7.536, 23.742], [6.722, -0.194, 21.984], [1.47, 9.977, 23.8], [3.243, 7.662, 19.656], [10.218, 3.582, 23.376], [3.039, 0.571, 18.345], [4.771, 3.481, 20.094], [8.696, 8.871, 19.526], [8.471, 0.919, 22.276], [10.217, 5.054, 21.987], [2.422, 1.772, 12.996], [2.183, 2.398, 16.575], [8.747, 4.033, 16.759], [6.756, 6.528, 17.823], [1.511, 5.309, 14.469], [8.529, 2.336, 15.952], [4.283, 8.353, 15.319], [4.679, 7.984, 13.447], [4.808, 6.669, 15.903], [2.299, 8.754, 15.299], [6.358, 1.661, 17.835], [6.795, 2.697, 15.252], [7.752, 9.306, 14.594], [4.206, 3.62, 12.388], [1.331, 0.628, 16.014], [9.442, 1.582, 17.68], [9.562, 9.739, 13.423], [1.834, 5.658, 16.225], [4.535, 0.799, 16.262], [0.622, 2.221, 13.59], [9.991, 4.193, 19.331], [5.258, 2.463, 16.32], [0.312, 8.6, 14.763], [7.05, 4.097, 19.122]]}, "run_times": ["melt and quench of 2 cells with the learned potential PET-MAD, 64 runs (168 atoms): 4,223 to 6,777 s each on 4 vCPUs (AMD EPYC).", "r²SCAN relaxation, 127 runs (168 atoms): 143 to 1,041 s each on 16 vCPUs (AMD EPYC, Intel Xeon).", "HSE06 single point, 4 runs (168 atoms): 606 to 761 s each on 16 vCPUs (AMD EPYC, Intel Xeon)."]}